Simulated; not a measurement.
{"formula": "TiP2S6", "space_group": "Fdd2", "property": "refractive index and optical absorption", "method": {"name": "r²SCAN+rVV10 by independent particles, moved to HSE06's gap, without excitons, local fields, phonons or spin–orbit coupling", "program": "dft", "known_error": "In our tests on 54 crystals with direct gaps over 1.2 eV, it missed the refractive index measured below the gap by 3% on average, while Abbe numbers were about a quarter too high, and absorption near the edge was often only half the measured."}, "notes": ["The onsets share the error of HSE06's gap. In our tests on 150 semiconductors to which it gave 1 to 4 eV, HSE06 missed the measured gap by 0.3 eV on average, and was up to about 1 eV too narrow in ionic ones.", "Coordinates of k are in the reciprocal axes of the conventional cell.", "The remaining notes are on the crystal's structure and ground state.", "The gap in r²SCAN+rVV10 is typically 20 to 30% too narrow, by our tests."], "caution": "The crystal's structure or ground state is in some doubt; see the notes after the results.", "structure": {"cell": {"a": 7.629, "b": 11.147, "c": 21.025}, "sites": [["Ti", "8a", 0, 0, 0], ["P", "16b", 0.112, 0.0626, 0.1625], ["S", "16b", 0.013, 0.23, 0.1722], ["S", "16b", 0.0182, 0.2178, 0.9879], ["S", "16b", 0.0182, 0.2713, 0.329]], "relaxed_in": "r²SCAN+rVV10", "starting_structure": "a calculated one from the Materials Project"}, "values": {"refractive_index_at_long_wavelengths": 2.48, "electronic_permittivity": 6.14, "refractive_index_at_589_nm": 2.86, "refractive_index_at_589_nm_by_polarisation": {"along a": 2.6, "along b": 2.81, "along c": 3.12}, "birefringence_at_long_wavelengths": 0.287, "birefringence_at_589_nm": 0.52, "abbe_number": null, "onset_of_direct_absorption_at_1_per_μm_eV": 2.36, "onset_above_band_gap_eV": 0.03, "onset_of_direct_absorption_at_10_per_μm_eV": 2.42, "direct_absorption_at_589_nm_per_μm": 0, "efficiency_of_an_ideal_solar_cell_0.5_μm_thick_by_direct_absorption_percent": 15.0}, "ground_state": {"method": "r²SCAN+rVV10", "program": "dft", "energy_above_hull_meV_per_atom": 0, "magnetic_order": "none"}, "notes_on_the_results": {"notes": ["Every transition is moved up by 0.75 eV, which makes the least direct gap 2.36 eV, as in HSE06. The band gap in HSE06 is 2.33 eV, and without phonons nothing is absorbed between the two.", "The transition across r²SCAN+rVV10's least direct gap, at a point near k = (0.5, 0.17, 0), is weak: its Kane energy 2|p|²/m is 0.49 eV, as a mean over polarisations (0.11 along a, 0.23 along b and 1.1 along c). The first transition at that point whose mean Kane energy is 1 eV or more lies 2.46 eV higher. But absorption is strong just above that gap, so the transition across the least direct gap doesn't describe the edge.", "Up to 9 eV, the mean ε₂, smoothed by 0.1 eV, has peaks of 6.5 at 3.1 eV, 6.9 at 5.8 eV and 4.8 at 8.5 eV.", "The mean index rises by 0.3283 from 656 to 486 nm, for an Abbe number of 5.7, which doesn't count, since the crystal absorbs at or near those wavelengths.", "Sunlight (AM1.5G) offers 8.5 mA/cm² above the band gap of 2.33 eV, of which a film 500 nm thick on a mirror, with no reflection at its front, absorbs 8.0. With only the radiative loss of a perfect absorber with that gap, a film's efficiency would be 15.0%.", "The remaining notes are on the crystal's structure and ground state.", "The crystal's relaxation began in space group P1 with 18 atoms in the primitive cell, and ended within 0.03 Å of the higher symmetry of space group Fdd2.", "Learned potentials relaxed some other structures of this formula and put them higher, and DFT didn't calculate them, so one may still be lower."]}, "run_times": {"this_property": ["HSE06 single point with band energies (18 atoms, 24 k-points, bands at 8 k-points): 35 s on 32 vCPUs (AMD EPYC).", "r²SCAN+rVV10 single point with independent-particle optics (18 atoms, 48 k-points, 150 bands, k·p interpolation between the k-points): 48 s on 16 vCPUs (AMD EPYC).", "r²SCAN+rVV10 single point with independent-particle optics (18 atoms, 48 k-points, 1 k-point for the optics, 42 empty bands): 47 s on 16 vCPUs (AMD EPYC).", "Together these used 44 vCPU-minutes."]}}